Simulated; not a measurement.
{"formula": "SrCaSi", "space_group": "Pnma", "property": "lattice thermal conductivity", "of": {"temperature_K": 600}, "method": {"name": "the phonons' Boltzmann equation with three-phonon, four-phonon and isotope scattering, and wave-like tunnelling between branches, on forces from r²SCAN", "program": "The DFT code, phono3py 4.13 and FourPhonon 1.3, with our own scripts for the force constants", "known_error": "In our test of r²SCAN near 300 K on 44 crystals that are bonded in three dimensions, it lay typically 13% above single crystals' measured values and 50% above polycrystals', and one in ten was off by a factor of 2."}, "notes": ["The conductivity is a mean over directions, for the perfect lattice as it is at 0 K, whether or not that survives to this temperature.", "The force constants were fitted to the forces in 118 randomly displaced supercells, with Born charges found by perturbation theory with r²SCAN.", "The strongest bonds set the cubic forces' share, which says little of a loosely held atom.", "The carriers' medians are weighted by the heat that each mode carries, and that of the free path needn't be the product of the other two. These medians follow whichever modes still carry the heat, so more scattering can raise them.", "Branches are counted from the lowest at each wavevector.", "The phonons' mesh has 637 wavevectors, and a listed mode's share of the heat is that of all its equivalent wavevectors together. The modes nearest Γ also stand for the longer waves that the mesh misses, so their shares, and those of the lowest frequencies, depend on the mesh.", "Tunnelling between branches is in the conductivity, and is left out of the shares of the heat and of the medians.", "The grains' walls are taken to scatter every phonon. The values by axis within one grain have the bulk crystal's tunnelling.", "Wavevectors q are in the reciprocal axes of the conventional cell."], "values": {"conductivity_W_per_m_K": 1.3, "conductivity_by_axis_W_per_m_K": {"a": 1.2, "b": 1.3, "c": 1.3}, "isotopically_pure_conductivity_W_per_m_K": 1.3, "conductivity_in_100_nm_grains_W_per_m_K": 1.0, "conductivity_by_axis_within_one_100_nm_grain_W_per_m_K": {"a": 0.98, "b": 1.1, "c": 1.1}, "frequency_below_which_heat_is_carried_in_100_nm_grains_cm-1": {"50%": 54, "90%": 176}, "percent_of_heat_by_the_lowest_three_branches_in_100_nm_grains": 63, "lattice_thermal_diffusivity_mm2_per_s": 0.93, "isochoric_heat_capacity_MJ_per_m3_K": 1.35, "heat_carriers": {"median_free_path_nm": 14, "median_speed_km_per_s": 2.4, "median_lifetime_ps": 5.4, "percent_of_heat_capacity_that_carries_half_the_heat": 0.98}, "frequency_below_which_heat_is_carried_cm-1": {"50%": 46, "90%": 164}, "percent_of_heat_by_frequency_cm-1": {"0 to 40": 43, "40 to 60": 24, "60 to 80": 10, "80 to 100": 6, "100 to 120": 2, "120 to 140": 3, "140 to 160": 3, "160 to 180": 4, "180 to 200": 2, "over 200": 5}, "percent_of_heat_by_branch": {"1": 24, "2": 20, "3": 26, "4": 2, "5": 2, "6": 1, "7 to 36": 24}, "modes_that_carry_the_most_heat": [{"branch": 3, "at": "q = (0, 1/13, 0)", "equivalent_wavevectors": 2, "frequency_cm-1": 25, "speed_km_per_s": 4.8, "lifetime_ps": 25, "percent_of_heat": 3.3}, {"branch": 3, "at": "q = (0, 0, 1/7)", "equivalent_wavevectors": 2, "frequency_cm-1": 24, "speed_km_per_s": 4.5, "lifetime_ps": 26, "percent_of_heat": 3.2}, {"branch": 3, "at": "q = (1/7, 1/13, 1/7)", "equivalent_wavevectors": 8, "frequency_cm-1": 46, "speed_km_per_s": 4.5, "lifetime_ps": 6.3, "percent_of_heat": 2.5}, {"branch": 3, "at": "q = (1/7, 0, 0)", "equivalent_wavevectors": 2, "frequency_cm-1": 28, "speed_km_per_s": 4.7, "lifetime_ps": 16, "percent_of_heat": 2.4}, {"branch": 3, "at": "q = (0, 1/13, 1/7)", "equivalent_wavevectors": 4, "frequency_cm-1": 37, "speed_km_per_s": 4.8, "lifetime_ps": 9.2, "percent_of_heat": 2.2}, {"branch": 3, "at": "q = (1/7, 0, 1/7)", "equivalent_wavevectors": 4, "frequency_cm-1": 37, "speed_km_per_s": 4.5, "lifetime_ps": 9.9, "percent_of_heat": 2.2}, {"branch": 3, "at": "q = (1/7, 1/13, 0)", "equivalent_wavevectors": 4, "frequency_cm-1": 39, "speed_km_per_s": 4.8, "lifetime_ps": 7.7, "percent_of_heat": 1.9}, {"branch": 1, "at": "q = (1/7, 1/13, 0)", "equivalent_wavevectors": 4, "frequency_cm-1": 22, "speed_km_per_s": 2.7, "lifetime_ps": 23, "percent_of_heat": 1.8}], "heat_capacity_weighted_anharmonic_linewidth_percent_of_frequency": 3.8, "cubic_forces_at_classical_thermal_displacements_percent_of_harmonic": 25, "four_phonon_percent_of_heat_carrying_phonons_scattering": 15, "tunnelling_percent_of_conductivity": 15}, "structure": {"cell": {"a": 8.098, "b": 4.933, "c": 9.097}, "sites": [["Sr", "4c", 0.0222, 0.25, 0.1794], ["Ca", "4c", 0.1475, 0.25, 0.5744], ["Si", "4c", 0.2681, 0.25, 0.895]], "relaxed_in": "r²SCAN", "starting_structure": "a measured one from the Crystallography Open Database"}, "ground_state": {"method": "r²SCAN", "program": "dft", "energy_above_hull_meV_per_atom": 0, "magnetic_order": "none"}, "notes_on_the_results": {"notes": ["The conductivity would be 16% higher without four-phonon scattering, and unchanged in the relaxation-time approximation.", "Our own correction for the longest sound waves, which phono3py's mesh samples poorly, gives 11% of the conductivity.", "Tunnelling isn't calculated again for the mean values without four-phonon scattering, with one isotope of each element and in grains, but is held at 0.19 W/(m K).", "By the fitted force constants, the lowest optical mode at Γ is 73 cm⁻¹, moving the atoms mostly along c, with 92% of its kinetic energy on Sr; and the lowest mode of the waves that double the cell, at q = (1/2, 0, 0), is 50 cm⁻¹, moving the atoms mostly along c, with 67% of its kinetic energy on Sr, 21% on Ca and 13% on Si.", "A separate calculation of its harmonic spectrum, by frozen waves, found no imaginary mode at its own wavevectors.", "The remaining notes are on the crystal's structure and ground state.", "At its size, the gap in r²SCAN is typically 20 to 40% too narrow, by our tests, and can be under half the real one."]}, "run_times": {"this_property": ["Drawing of randomly displaced supercells: 2 s on 4 vCPUs (AMD EPYC).", "r²SCAN single point, 122 runs: from 7 s (48 atoms, 4 k-points) to 28 s (60 atoms, 2×2×2 k-mesh) on 16 vCPUs (AMD EPYC), summing to 29 min.", "r²SCAN DFPT permittivity and Born charges with their ground state (12 atoms, 108 k-points, 500-point k-mesh for the density and further k-points of its own for the field's response): 1.8 min on 16 vCPUs (AMD EPYC).", "phono3py and FourPhonon, phonon Boltzmann transport with three-phonon scattering and randomly sampled four-phonon processes, after a fit of force constants to given forces (12 atoms, 637 three-phonon q-points): 2.6 min on 16 vCPUs (AMD EPYC).", "Together these used 9.0 vCPU-hours."]}}